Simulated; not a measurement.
{"formula": "SrCaN", "space_group": "R3m", "property": "one free layer's structure and bands, and the energy to peel it off the crystal", "method": {"name": "r²SCAN+rVV10", "program": "dft", "known_error": "In our tests its exfoliation energies lay within the wide scatter of measurements for three crystals and 35% under the one measurement for a fourth, and of gapless layers only graphene has been compared, whose work function it put 0.3 eV too low."}, "notes": ["The layer is polar, so its work functions are for its lower face and then its upper one, by the heights in its structure.", "The layer's values leave out spin–orbit coupling.", "The layer was relaxed with about 14 Å of vacuum between its images, keeping its symmetry, and wasn't tested for distortions or unstable vibrations. Its cell is converged to about 0.3% by its stress, with any steps made between relaxations in fixed cells.", "The space group and the ground state are the bulk crystal's, as are the sizes of the errors in the later notes, though their warnings about the method hold for the layer too."], "caution": "Some of these results are doubtful; see the notes after them.", "values": {"exfoliation_energy_meV_per_Å2": 69.4, "exfoliation_energy_meV_per_atom": 273, "layer_band_gap_eV": 0.0, "layer_states_at_fermi_level_per_eV_per_atom": 0.52, "layer_work_function_eV": [3.7, 3.6], "layer_step_in_vacuum_level_eV": 0.1, "layer_magnetic_order": "none", "layer_thickness_between_outermost_nuclei_Å": 2.62, "layer_strain_when_freed_percent": 0.4, "layer_spacing_in_the_crystal_Å": 6.68, "shortest_contact_between_layers_Å": 4.59}, "structure": {"free_layer": {"layer_group_in_its_standard_setting": "p3m1", "cell": {"a": 3.709, "b": 3.709, "gamma": 120.0}, "columns": ["element", "x", "y", "height_Å"], "atoms": [["Sr", 0.0, 0.0, -1.308], ["Ca", 0.3333, 0.6667, 1.308], ["N", 0.6667, 0.3333, 0.13]], "relaxed_in": "r²SCAN+rVV10"}, "bulk_crystal": {"cell": {"a": 3.695, "c": 20.044}, "sites": [["Sr", "3a", 0, 0, 0], ["Ca", "3a", 0, 0, 0.4637], ["N", "3a", 0, 0, 0.737]], "relaxed_in": "r²SCAN+rVV10", "starting_structure": "a calculated one, made by putting other elements into a structure from the Materials Project or the Crystallography Open Database and relaxing it with the learned potential PET-OMat"}}, "ground_state": {"method": "r²SCAN+rVV10", "program": "dft", "energy_above_hull_meV_per_atom": 19, "magnetic_order": "none"}, "notes_on_the_results": {"notes": ["Those differ slightly, which adds to the error of any difference between the runs, and can by itself fail a check.", "The shortest contact between the crystal's layers is Sr–Ca, which may be partly a chemical bond, unlike those in the van der Waals crystals of our tests.", "The remaining notes are on the crystal's structure and ground state.", "Another structure of this formula, one from Alexandria in space group C2/m, lies 14 meV per atom below the crystal."]}, "run_times": {"this_property": ["r²SCAN+rVV10 single point, 3 runs (3 atoms, 2,250 k-points): 13 to 33 s each on 4 vCPUs (AMD EPYC), summing to 75 s.", "r²SCAN+rVV10 single point (3 atoms, 2,250 k-points): 16 s on 16 vCPUs (AMD EPYC).", "r²SCAN+rVV10 single point, 2 runs (3 atoms, 225 k-points, cell with vacuum): 14 s each on 4 vCPUs (AMD EPYC).", "r²SCAN+rVV10 relaxation in a fixed cell, 3 runs (3 atoms, 225 k-points, cell with vacuum): from 78 s (3 steps) to 1.9 min (5 steps) on 4 vCPUs (Intel Xeon), summing to 4.7 min.", "r²SCAN+rVV10 single point with band energies (3 atoms, 225 k-points, bands at 128 k-points, cell with vacuum): 60 s on 4 vCPUs (Intel Xeon).", "Together these used 34 vCPU-minutes."]}}